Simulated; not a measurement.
{"formula": "BaPtCm2O5", "space_group": "P4/mbm", "property": "electric field gradients and quadrupole couplings", "method": {"name": "r²SCAN", "program": "dft", "known_error": "In our tests on 74 crystals, none a known magnet or with a U, 83 quadrupole couplings lay typically 10% from the measured ones, but small ones can be far off, and in four salts with nearly degenerate d orbitals Fe's Mössbauer splittings were mostly 1.6 to 3 times too large."}, "notes": ["The gradients are for atoms at rest. Vzz is the tensor's principal value of largest size. A coupling is the size of eQVzz/h, for the isotope's tabulated quadrupole moment Q (Stone, IAEA, INDC(NDS)-0833, 2021). A site's number counts its element's sites in the structure's order.", "Spin–orbit coupling is left out, which can move the gradients at and beside Pt and Cm. In our tests it moved some heavy elements' by next to nothing, and Bi's in Bi₂Se₃ by over half.", "The gradients are those of the magnetic state, whose order, uneven filling of the orbitals or slight distortion can give a site a gradient or an asymmetry that the structure's symmetry forbids. Where it makes a site's atoms differ, the largest is given. An NQR line leaves out the hyperfine field of that order, which would split it.", "The remaining notes are on the crystal's structure and ground state.", "Nearly all the compounds of Cm from which the hull is built are copies of like elements' compounds, so a missing competing phase is likelier than usual.", "The gap in r²SCAN is typically 20 to 30% too narrow, by our tests.", "With spin–orbit coupling a gap in r²SCAN is usually too narrow, so it needn't be nearer the real one than the gap without.", "r²SCAN can choose the wrong magnetic order, or give one to a crystal that really has none."], "caution": "The crystal's structure or ground state is in some doubt; see the notes after the results.", "structure": {"cell": {"a": 6.72, "c": 5.935}, "sites": [["Ba", "2a", 0, 0, 0], ["Pt", "2d", 0, 0.5, 0], ["Cm", "4h", 0.174, 0.674, 0.5], ["O", "2b", 0, 0, 0.5], ["O", "8k", 0.359, 0.859, 0.253]], "relaxed_in": "r²SCAN", "starting_structure": "a guess, made by putting other elements into another crystal's structure, with its cell estimated from like compounds, by learned potentials and a fit to DFT's volumes"}, "values": {"sites": {"Ba": {"Vzz_1e21_V_per_m2": -4.85, "asymmetry": 0.0, "isotope": "137Ba", "quadrupole_coupling_size_MHz": 27.7, "highest_NQR_line_MHz": 13.8}, "Pt": {"Vzz_1e21_V_per_m2": null}, "Cm": {"Vzz_1e21_V_per_m2": null}, "O1": {"Vzz_1e21_V_per_m2": -0.98, "asymmetry": 0.0, "Vzz_axis": "along c", "isotope": "17O", "quadrupole_coupling_size_MHz": 0.608, "highest_NQR_line_MHz": 0.183}, "O2": {"Vzz_1e21_V_per_m2": 8.3, "asymmetry": 0.04, "Vzz_axis": "towards a neighbouring Pt", "isotope": "17O", "quadrupole_coupling_size_MHz": 5.14, "highest_NQR_line_MHz": 1.54}}}, "ground_state": {"method": "r²SCAN", "program": "dft", "energy_above_hull_meV_per_atom": 0, "magnetic_order": "antiferromagnetic"}, "notes_on_the_results": {"notes": ["In 10²¹ V/m², Vzz comes out as +14.7 (asymmetry 0.48) at Pt. That isn't given as a value, since it's what is left of large parts that cancel, on which our codes have disagreed.", "In 10²¹ V/m², Vzz comes out as +22.5 (asymmetry 0.10) at Cm. That isn't given as a value, since the f shell may be partly filled, and this calculation can't be relied on for which of its orbitals are filled.", "By Löwdin's projections, O1's p orbital along the axis of Vzz holds 1.68 electrons, and the two across it 1.63 each on average; O2's p orbital along the axis of Vzz holds 1.51 electrons, and the two across it 1.71 each on average. These counts move charge from anions to cations, so they compare only between sites with like neighbours, and to about 0.03 electron. In our tests an imbalance of under 0.2 electron followed the gradient poorly.", "The remaining notes are on the crystal's structure and ground state.", "The ground state's band edges weren't searched for again with spin–orbit coupling, so its gap with that may be too wide."]}, "run_times": {"this_property": ["r²SCAN single point with electric field gradients (36 atoms, 72 k-points, spin-polarised): 47 s on 16 vCPUs (Intel Xeon).", "r²SCAN single point (36 atoms, 72 k-points, spin-polarised): 64 s on 16 vCPUs (Intel Xeon).", "Together these used 30 vCPU-minutes."]}}